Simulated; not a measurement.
{"formula": "Sc4CN", "space_group": "P2/m", "property": "surface energy and work function", "of": {"face": "(1 0 1)", "terminations": ["Sc, with C at 0.23 Å beneath it as cut", "Sc, with N at 0.23 Å beneath it as cut"]}, "method": {"name": "r²SCAN on a slab", "program": "dft", "known_error": "In our r²SCAN tests on four faces of Fe and Ni, work functions were 0.25 to 1.0 eV too low, and Fe's mean surface energy matched measurement; other magnets' are untested."}, "notes": ["The slab was started in the crystal's magnetic order, and no other was tried at the face.", "The surface stress is rough: in our test on one face of a metal, it went from 0.8 to 1.9 N/m with the mesh and the thickness.", "The cut breaks 38.7 Sc–Sc (3.10 to 3.56 Å), 3.9 Sc–C (2.26 Å) and 3.9 Sc–N (2.25 Å) bonds per nm², for the two new faces together.", "The slab's two sides differ, so its energy and stress are their means, and any pair of numbers is in the order of the terminations.", "The slab is bare and stoichiometric. A learned potential (PET-OMat) chose its cut and starting positions, from which r²SCAN relaxed it, with its middle held. A reconstruction may have been missed, and no other thickness was tried."], "caution": "The crystal's structure or ground state is in some doubt; see the notes after the results.", "structure": {"cell": {"a": 5.471, "b": 3.281, "c": 5.672, "beta": 90.06}, "sites": [["Sc", "2m", 0.2231, 0, 0.3356], ["Sc", "2n", 0.2266, 0.5, 0.8309], ["C", "1a", 0, 0, 0], ["N", "1f", 0, 0.5, 0.5]], "relaxed_in": "r²SCAN", "starting_structure": "a calculated one from the Alexandria database", "slab": {"atoms": 18, "thickness_A": 11.8, "surface_cell": {"a": 3.28, "b": 7.89, "gamma": 90.0}}}, "values": {"mean_surface_energy_J_per_m2": 1.31, "work_function_eV": [2.95, 2.91], "mean_tensile_surface_stress_averaged_over_directions_N_per_m": 1.4, "outer_atoms_move_out_from_slab_middle_A": [{"Sc": -0.07}, {"Sc": -0.1}]}, "ground_state": {"method": "r²SCAN", "program": "dft", "energy_above_hull_meV_per_atom": 31, "magnetic_order": "antiferromagnetic"}, "notes_on_the_results": {"notes": ["The remaining notes are on the crystal's structure and ground state.", "Only some starts reach its moments, and DFT often gives such a metal moments that the real one lacks, so this one's may not be real."]}, "run_times": {"this_property": ["The learned potential PET-OMat, first guess at the structure, which DFT may not use (6 atoms): 10 s on 4 vCPUs (AMD EPYC).", "The learned potential PET-OMat, screening and relaxations of candidate slabs, 3 runs (at most 96 atoms): from 42 s (1 face) to 75 s (13 faces) on 16 vCPUs, summing to 2.9 min.", "r²SCAN relaxation in a fixed cell (12 atoms, 77 k-points, spin-polarised, cell with vacuum, 4 steps): 81 s on 4 vCPUs (Intel Xeon 6975P-C).", "r²SCAN single point, 2 runs (spin-polarised): 1.9 min (6 atoms, 2,295 k-points) and 4.0 min (12 atoms, 170 k-points, cell with vacuum) on 4 vCPUs.", "r²SCAN single point (6 atoms, 2,040 k-points, spin-polarised): 61 s on 16 vCPUs (AMD EPYC).", "r²SCAN single point (6 atoms, 2,023 k-points, spin-polarised): 5 s on one H100 GPU.", "r²SCAN relaxation in a fixed cell, 2 runs (spin-polarised, cell with vacuum): 1.9 min (18 atoms, 55 k-points, 5 steps) and 2.7 min (30 atoms, 33 k-points, 6 steps) on 16 vCPUs.", "r²SCAN single point, 2 runs (spin-polarised, cell with vacuum): 76 s (18 atoms, 119 k-points) and 5.0 min (30 atoms, 85 k-points) on 16 vCPUs (AMD EPYC).", "Together these used 4.4 vCPU-hours and 5 s of an H100.", "These runs were for 3 cuts of its faces together."]}}